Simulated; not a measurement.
{"formula": "Rb3KMo2O8", "space_group": "P-3m1", "property": "spin–orbit splittings at the band edges", "method": {"name": "r²SCAN with spin–orbit coupling", "program": "dft", "known_error": "In our tests on 11 semiconductors with no atom heavier than tellurium, r²SCAN's split-off energies were typically 5% under the measured ones (in Carrier and Wei, arXiv:cond-mat/0403409), while its gaps are usually too narrow, and its spin splittings have had only one test against measurement (Sakano et al., arXiv:1205.3005)."}, "notes": ["The bands, and so the gap, were made self-consistent with spin–orbit coupling, with no atom moved.", "The crystal has an inversion, which with time reversal keeps every level twofold, so no band's spins are split.", "The remaining notes are on the crystal's structure and ground state.", "In a wide-gap oxide of Ti, V, Nb, Ta, Mo or W, the gap in r²SCAN is typically 0 to 15% below the measured edge of absorption, by our tests."], "values": {"r²SCAN_gap_without_the_coupling_eV": 5.03, "r²SCAN_gap_with_the_coupling_eV": 5.03, "valence_top_at": "Γ", "conduction_bottom_at": "M", "valence_spin_splitting_meV": 0, "valence_spin_splitting_coefficient_α_eV_Å": 0, "conduction_spin_splitting_meV": 0, "conduction_spin_splitting_coefficient_α_eV_Å": 0}, "structure": {"cell": {"a": 6.324, "c": 8.09}, "sites": [["Rb", "1a", 0, 0, 0], ["Rb", "2d", "1/3", "2/3", 0.3406], ["K", "1b", 0, 0, 0.5], ["Mo", "2d", "1/3", "2/3", 0.7929], ["O", "2d", "1/3", "2/3", 0.0097], ["O", "6i", 0.1823, 0.8177, 0.7137]], "relaxed_in": "r²SCAN", "starting_structure": "a calculated one from the Alexandria database"}, "ground_state": {"method": "r²SCAN", "program": "dft", "energy_above_hull_meV_per_atom": 7, "magnetic_order": "none"}, "notes_on_the_results": {"notes": ["Without the coupling, neither edge is a threefold level that lies clear of the other bands, so no split-off energy is given."]}, "run_times": {"this_property": ["r²SCAN+SOC single point with band energies (14 atoms, 36 k-points, with a search for the band edges over many further k-points): 9 s on 16 vCPUs (Intel Xeon)."]}}